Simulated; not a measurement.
{"formula": "Al4Cr2O9", "space_group": "P-3c1", "property": "magnetic ground state among collinear orders", "method": {"name": "r²SCAN+U (U = 1 eV on Cr)", "program": "dft", "known_error": "On oxides and halides with a U in our tests, it told rightly whether a magnet has a net moment or is an antiferromagnet in 158 of 184, missed measured ordered moments by 0.3 μB on average, and gave an order to 10 of 11 that really have none. Its competing phases and elements may have used one too. Put on one zero, their energies agreed within 0.13 meV per atom in nine of ten, but about one magnetic run in fifty ended in another state."}, "notes": ["The moments are spins alone, and a site's is that within a sphere whose radius is about 0.4 of its atom's shortest bond.", "In our tests on oxides, the gap in r²SCAN with a U missed measured ones by 0.5 eV on average, and was about as often too wide as too narrow."], "caution": "Some of these results are doubtful; see the notes after them.", "values": {"magnetic_order": "antiferromagnetic", "kind_of_order_is_decided_in_this_method": true, "net_moment_μB_per_formula_unit": 0.0, "site_moments_μB": {"Cr": [2.41, -2.41]}, "list_of_orders": [{"order": "the ground state's order (spins opposed in all of the Cr–Cr pairs at 2.66 Å, all at 3.93 Å and 2/3 at 4.84 Å)", "energy_meV_per_magnetic_atom": -25}, {"order": "spins opposed in all of the Cr–Cr pairs at 2.66 Å, none at 3.93 Å and 2/3 at 4.84 Å", "energy_meV_per_magnetic_atom": -24}, {"order": "spins opposed in all of the Cr–Cr pairs at 2.66 Å, none at 3.93 Å and none at 4.84 Å", "energy_meV_per_magnetic_atom": -23}, {"order": "spins opposed in all of the Cr–Cr pairs at 2.66 Å, all at 3.93 Å and none at 4.84 Å", "energy_meV_per_magnetic_atom": -23}, {"order": "parallel spins", "energy_meV_per_magnetic_atom": 0}]}, "structure": {"cell": {"a": 4.843, "c": 13.16}, "sites": [["Al", "4d", "1/3", "2/3", 0.019], ["Al", "4d", "1/3", "2/3", 0.3176], ["Cr", "4c", 0, 0, 0.1505], ["O", "6f", 0.3191, 0, 0.25], ["O", "12g", 0.0279, 0.3724, 0.9179]], "relaxed_in": "r²SCAN+U (U = 1 eV on Cr)", "starting_structure": "a calculated one from the Alexandria database"}, "ground_state": {"method": "r²SCAN+U", "program": "dft", "energy_above_hull_meV_per_atom": 16}, "notes_on_the_results": {"notes": ["By their coarse meshes of k-points, the list's energies can be several meV off.", "Spins are opposed in all of the Cr–Cr pairs at 2.62 Å.", "This is the lowest state found from ten collinear starts. The list's distances and energies, per Cr, are from rougher runs with fewer k-points, on the structure relaxed from parallel spins. With the two compared states relaxed and with the full k-points, this state lies 31 meV per Cr below parallel spins. The list leaves out further states, from −11.3 up."]}}